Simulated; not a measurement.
{"formula": "SrTe", "space_group": "Fm-3m", "property": "the elastic constants, and the bulk, shear and Young's moduli, in a hybrid", "method": {"name": "small strains in a hybrid, starting from the crystal as relaxed in HSEsol", "program": "dft", "run_in": "HSEsol", "as_run": ["The DFT code strained the relaxed crystal in HSEsol. Its stresses are corrected for a coarse k-mesh by runs of r²SCAN."], "in_general": "The crystal is strained slightly along each independent direction, in the hybrid that relaxed it and its own magnetic order. Each cell's atoms are relaxed on a coarse k-mesh, and r²SCAN's change of stress on a fine one corrects for that, except in a magnetic or correlated insulator, or where a strain nearly closes r²SCAN's gap. The moduli are Hill's means at 0 K. The DFT code relaxes the crystal and each strained cell's atoms, and gives the stresses. Our own scripts combine them and fit the constants."}, "notes": ["The DFT code strained the relaxed crystal in HSEsol. Its stresses are corrected for a coarse k-mesh by runs of r²SCAN."], "structure": {"cell": {"a": 6.624}, "sites": [["Sr", "4a", 0, 0, 0], ["Te", "4b", 0.5, 0.5, 0.5]], "relaxed_in": "HSEsol", "starting_structure": "a calculated one from the Materials Project"}, "values": {"bulk_modulus_in_GPa": 37, "shear_modulus_in_GPa": 23, "Young's_modulus_in_GPa": 57}, "notes_on_the_results": {"notes": ["Elastic constants in GPa (atoms relaxed under strains of about 1%): C₁₁ = 87.4, C₁₂ = 11.1, C₄₄ = 16.1.", "A polycrystal, by Hill's mean: bulk modulus 36.5 GPa, shear modulus 22.9 GPa, Young's modulus 56.8 GPa, Poisson's ratio 0.24.", "Held at the hybrid's lattice and not its own, and with its atoms relaxed, r²SCAN gives a bulk modulus of 40.8 GPa and a shear modulus of 24.2 GPa."]}, "run_times": {"this_calculation": ["r²SCAN relaxation in a fixed cell for the elastic constants, 3 runs (2 atoms, 6×6×6 k-mesh, 1 step): 2 to 4 s each on 4 vCPUs (Intel Xeon), summing to 10 s.", "HSEsol relaxation in a fixed cell for the elastic constants, 2 runs (2 atoms, 4×4×4 k-mesh, 1 step): 5 s each on 16 vCPUs (AMD EPYC).", "r²SCAN single point for the elastic constants, 4 runs (2 atoms): from 1 s (4×4×4 k-mesh) to 3 s (6×6×6 k-mesh) on 4 vCPUs (Intel Xeon), summing to 8 s.", "Together these used 3.9 vCPU-minutes."]}}